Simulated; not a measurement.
{"material": "antimonene on TeO₂", "family": "stacked monolayers of unlike semiconductors", "design": {"first": "TeO2", "second": "antimonene"}, "what": "The band offsets of one monolayer on another. The barrier for an electron is the second sheet's conduction edge less the first's, and for a hole the first's valence edge less the second's. Where a sheet's two faces are of different elements, the one named last faces the other sheet. A polar sheet's free structure may be given either way up. No sheet's stability was tested. Structures are Cartesian, in Å.", "method": "The programs are VASP 6.6.1 (our patched build r9) and our DFT code, both without spin polarisation. Each free sheet is relaxed in r²SCAN+rVV10 in VASP, within its structure type, after a rough relaxation in PBEsol. Its band edges against the vacuum are from HSE06 in VASP, plus a shift by spin–orbit coupling. Its r²SCAN edges, which are given for comparison, are also VASP's, without the coupling. For TeO₂, the spin–orbit shift is from r²SCAN in VASP. For antimonene, the spin–orbit shift is from r²SCAN in VASP. A slightly strained common cell gives the spacing, the binding and the dipole that joining makes, which is added to the offsets. The stack is relaxed in r²SCAN+rVV10 in VASP, with no dipole correction, and then in our DFT code, with a dipole correction, to forces of 0.03 eV/Å. Its binding and dipole are from single points in r²SCAN+rVV10 in our DFT code, with a dipole correction and without spin–orbit coupling. The common cell stands for a twisted or incommensurate stack, on which the spacing and binding depend. The sheets' mixing of states and screening of each other are left out, as are excitons, and an alloy is one ordered cell. The check against measurements used only VASP, with spin–orbit shifts from r²SCAN, so the steps in our DFT code are untested against measurement.", "check_against_measurements": {"summary": "No barrier for electrons was scored against a measurement in this family. Five between dichalcogenides of Mo, W or Pt were missed by 0.07 eV on average (Baranowski 2017, Li 2021, Catanzaro 2023, Zhao 2024, Zhang 2025). The one that was found for another sheet, from MoS₂ into BN, is converted from two measurements for holes that disagree (Xing 2020, Huberich 2026), and the calculation is 1.3 eV under their mean. The barrier for holes failed its check, mostly through doubtful measurements that it missed by up to 2.8 eV, as from WSe₂ into SnS₂ (Zribi 2019). It was 0.4 to 0.5 eV too small into BN from three dichalcogenides (Ulstrup 2019, Sushko 2020, Magorrian 2022), and 0.4 too large from MoSe₂ into PbI₂ (Xiao 2020). From WS₂ into GaS it is 0.97 eV, against 0.58 for stoichiometric GaS and 0.92 for a sulphur-poor film (Lu 2021). The least change below is a guess from those misses. No binding energy was checked.", "properties": {"barrier for electrons": {"bar": "unchecked", "least_change_taken_as_resolved": "0.6 eV"}}, "failed": {"barrier for holes": "an error in a change of 1.12 eV, against a bar of 0.35 and 1.07 for predicting no change, mostly through three doubtful measurements among nine"}}, "caution": "Some of these results are doubtful; see the notes after them.", "first": {"name": "TeO2", "formula": "TeO2", "structure_type": "as in tellurite", "edges_against_the_facing_vacuum_eV": {"r2SCAN": {"valence": -6.157, "conduction": -3.107}, "HSE06": {"valence": -6.6, "conduction": -2.851}, "HSE06_with_spin_orbit_shift": {"valence": -6.601, "conduction": -2.936}}, "edges_in_this_cell's_zone": ["Γ", "Γ"], "gap_eV": 3.665, "least_direct_gap_eV": 3.665, "vacuum_rise_from_far_to_facing_side_eV": -0.0, "before_relaxing": {"symbols": ["Te", "Te", "O", "O", "O", "O", "O", "O", "Te", "Te", "O", "O"], "cell": [[5.464, 0.0, 0.0], [0.0, 5.607, 0.0], [0.0, 0.0, 18.18818]], "positions": [[5.324668, 4.923507, 10.516627], [0.139332, 0.683493, 7.671553], [4.715432, 4.608954, 8.769145], [4.250992, 3.285702, 11.18818], [0.748568, 0.998046, 9.419035], [3.945008, 0.482202, 11.18818], [1.518992, 5.124798, 7.0], [1.213008, 2.321298, 7.0], [2.871332, 2.120007, 10.516627], [2.592668, 3.486993, 7.671553], [1.983432, 3.801546, 9.419035], [3.480568, 1.805454, 8.769145]]}, "relaxed": {"symbols": ["Te", "Te", "O", "O", "O", "O", "O", "O", "Te", "Te", "O", "O"], "cell": [[5.192909, 0.0, 0.0], [0.0, 5.571095, 0.0], [0.0, 0.0, 17.974703]], "positions": [[5.083525, 4.874988, 10.424034], [0.109384, 0.696107, 7.550669], [4.474066, 4.613458, 8.643875], [4.180796, 3.175455, 10.974703], [0.718843, 0.957636, 9.330829], [3.608567, 0.389907, 10.974703], [1.584341, 5.181187, 7.0], [1.012113, 2.39564, 7.0], [2.705839, 2.08944, 10.424034], [2.48707, 3.481654, 7.550669], [1.877612, 3.743184, 9.330829], [3.315297, 1.827911, 8.643875]]}}, "second": {"name": "antimonene", "formula": "Sb", "structure_type": "a buckled honeycomb", "edges_against_the_facing_vacuum_eV": {"r2SCAN": {"valence": -5.048, "conduction": -3.543}, "HSE06": {"valence": -5.178, "conduction": -3.441}, "HSE06_with_spin_orbit_shift": {"valence": -4.907, "conduction": -3.442}}, "edges_in_this_cell's_zone": ["Γ", "0.59 Å⁻¹ from Γ"], "gap_eV": 1.466, "least_direct_gap_eV": 1.919, "vacuum_rise_from_far_to_facing_side_eV": -0.0, "before_relaxing": {"symbols": ["Sb", "Sb"], "cell": [[4.292, 0.0, 0.0], [-2.146, 3.716981, 0.0], [0.0, 0.0, 15.506512]], "positions": [[0.0, 0.0, 7.0], [0.0, 2.477987, 8.506512]]}, "relaxed": {"symbols": ["Sb", "Sb"], "cell": [[4.071427, 0.0, 0.0], [-2.035714, 3.525959, 0.0], [0.0, 0.0, 15.631252]], "positions": [[0.0, 0.0, 7.0], [0.0, 2.35064, 8.631252]]}}, "alignment": "type I, with both carriers lowest in antimonene", "barriers_from_first_into_second_eV": {"electron": -0.432, "hole": -1.767}, "stack": {"principal_strains": [[0.0184, -0.021], [0.0224, -0.0174]], "spacing_A": 3.219, "rigid_binding_meV_per_A2": 13.45, "rise_of_second_sheet_by_the_dipole_eV": 0.074, "before_relaxing": {"symbols": ["Te", "Te", "O", "O", "O", "O", "O", "O", "Te", "Te", "O", "O", "Te", "Te", "O", "O", "O", "O", "O", "O", "Te", "Te", "O", "O", "Te", "Te", "O", "O", "O", "O", "O", "O", "Te", "Te", "O", "O", "Te", "Te", "O", "O", "O", "O", "O", "O", "Te", "Te", "O", "O", "Te", "Te", "O", "O", "O", "O", "O", "O", "Te", "Te", "O", "O", "Te", "Te", "O", "O", "O", "O", "O", "O", "Te", "Te", "O", "O", "Sb", "Sb", "Sb", "Sb", "Sb", "Sb", "Sb", "Sb", "Sb", "Sb", "Sb", "Sb", "Sb", "Sb", "Sb", "Sb", "Sb", "Sb", "Sb", "Sb", "Sb", "Sb", "Sb", "Sb"], "cell": [[12.001895, 0.0, 0.0], [3.979396, 14.419382, 0.0], [0.0, 0.0, 23.178955]], "positions": [[9.091833, 5.457649, 10.424034], [11.553323, 11.364963, 7.550669], [9.513665, 5.965336, 8.643875], [9.086805, 7.341695, 10.974703], [11.131491, 10.857277, 9.330829], [8.263653, 10.009748, 10.974703], [12.381504, 6.812866, 7.0], [11.558351, 9.480917, 7.0], [9.890201, 8.96125, 10.424034], [10.754955, 7.861362, 7.550669], [11.427859, 7.917779, 9.330829], [9.217297, 8.904833, 8.643875], [4.427968, 3.054418, 10.424034], [6.889459, 8.961733, 7.550669], [4.8498, 3.562105, 8.643875], [4.42294, 4.938465, 10.974703], [6.467626, 8.454047, 9.330829], [3.599788, 7.606518, 10.974703], [7.717639, 4.409635, 7.0], [6.894487, 7.077687, 7.0], [5.226336, 6.55802, 10.424034], [6.09109, 5.458132, 7.550669], [6.763994, 5.514549, 9.330829], [4.553433, 6.501603, 8.643875], [11.081531, 12.667339, 10.424034], [9.563625, 4.155273, 7.550669], [11.503363, 13.175026, 8.643875], [7.097107, 0.132004, 10.974703], [9.141793, 3.647587, 9.330829], [6.273955, 2.800057, 10.974703], [14.371202, 14.022556, 7.0], [9.568653, 2.271226, 7.0], [7.900503, 1.75156, 10.424034], [8.765257, 0.651672, 7.550669], [9.43816, 0.708088, 9.330829], [7.227599, 1.695142, 8.643875], [11.765999, 0.651188, 10.424034], [2.225594, 6.558503, 7.550669], [12.187831, 1.158875, 8.643875], [11.760971, 2.535234, 10.974703], [1.803762, 6.050817, 9.330829], [10.937819, 5.203287, 10.974703], [3.053775, 2.006405, 7.0], [2.230622, 4.674457, 7.0], [12.564367, 4.15479, 10.424034], [1.427226, 3.054902, 7.550669], [2.10013, 3.111318, 9.330829], [11.891464, 4.098372, 8.643875], [6.417666, 10.264109, 10.424034], [4.899761, 1.752042, 7.550669], [6.839498, 10.771796, 8.643875], [6.412639, 12.148155, 10.974703], [4.477928, 1.244356, 9.330829], [1.61009, 0.396827, 10.974703], [9.707337, 11.619326, 7.0], [8.884185, 14.287378, 7.0], [7.216034, 13.767711, 10.424034], [8.080788, 12.667823, 7.550669], [8.753692, 12.72424, 9.330829], [6.543131, 13.711294, 8.643875], [13.755697, 7.860879, 10.424034], [4.215293, 13.768194, 7.550669], [14.177529, 8.368566, 8.643875], [13.750669, 9.744925, 10.974703], [3.79346, 13.260508, 9.330829], [12.927517, 12.412978, 10.974703], [5.043473, 9.216096, 7.0], [4.22032, 11.884148, 7.0], [14.554065, 11.364481, 10.424034], [3.416924, 10.264593, 7.550669], [4.089828, 10.321009, 9.330829], [13.881162, 11.308063, 8.643875], [6.295021, 10.984536, 16.178955], [8.297107, 9.782921, 14.547703], [10.295653, 10.984536, 16.178955], [12.297739, 9.782921, 14.547703], [14.296284, 10.984536, 16.178955], [4.296475, 9.782921, 14.547703], [4.300014, 7.379691, 16.178955], [6.3021, 6.178075, 14.547703], [8.300646, 7.379691, 16.178955], [10.302732, 6.178075, 14.547703], [12.301277, 7.379691, 16.178955], [2.301468, 6.178075, 14.547703], [2.305007, 3.774845, 16.178955], [4.307093, 2.57323, 14.547703], [6.305639, 3.774845, 16.178955], [8.307725, 2.57323, 14.547703], [10.306271, 3.774845, 16.178955], [12.308356, 2.57323, 14.547703], [0.31, 0.17, 16.178955], [6.291482, 13.387766, 14.547703], [4.310632, 0.17, 16.178955], [10.292114, 13.387766, 14.547703], [8.311264, 0.17, 16.178955], [14.292746, 13.387766, 14.547703]]}, "relaxed": {"symbols": ["Te", "Te", "O", "O", "O", "O", "O", "O", "Te", "Te", "O", "O", "Te", "Te", "O", "O", "O", "O", "O", "O", "Te", "Te", "O", "O", "Te", "Te", "O", "O", "O", "O", "O", "O", "Te", "Te", "O", "O", "Te", "Te", "O", "O", "O", "O", "O", "O", "Te", "Te", "O", "O", "Te", "Te", "O", "O", "O", "O", "O", "O", "Te", "Te", "O", "O", "Te", "Te", "O", "O", "O", "O", "O", "O", "Te", "Te", "O", "O", "Sb", "Sb", "Sb", "Sb", "Sb", "Sb", "Sb", "Sb", "Sb", "Sb", "Sb", "Sb", "Sb", "Sb", "Sb", "Sb", "Sb", "Sb", "Sb", "Sb", "Sb", "Sb", "Sb", "Sb"], "cell": [[12.001895, 0.0, 0.0], [3.979396, 14.419382, 0.0], [0.0, 0.0, 22.992002]], "positions": [[9.10916, 5.499802, 10.495998], [11.519295, 11.413788, 7.594589], [9.438978, 6.0406, 8.695932], [9.043154, 7.418046, 11.037096], [11.180773, 10.861849, 9.387838], [8.29211, 10.153216, 10.940919], [12.387982, 6.811309, 7.078319], [11.574399, 9.504529, 7.030508], [9.896074, 9.040809, 10.44697], [10.754479, 7.868808, 7.615158], [11.399801, 7.925995, 9.406291], [9.251425, 8.970562, 8.653173], [4.45507, 3.097255, 10.514281], [6.861487, 9.013718, 7.561375], [4.798782, 3.653534, 8.722821], [4.441801, 5.010793, 11.100494], [6.545134, 8.477955, 9.359856], [3.591434, 7.676938, 11.052918], [7.686183, 4.396712, 7.087059], [6.903773, 7.096965, 7.02892], [5.236092, 6.646472, 10.484921], [6.077894, 5.472944, 7.639963], [6.740493, 5.543058, 9.428038], [4.569992, 6.574529, 8.702868], [11.094165, 12.697763, 10.512096], [9.523778, 4.208319, 7.583637], [11.444647, 13.242542, 8.719943], [7.108233, 0.192878, 11.080384], [9.196894, 3.665514, 9.378541], [6.280202, 2.880259, 11.03794], [14.351829, 14.008288, 7.064008], [9.571052, 2.292102, 7.030719], [7.909638, 1.827345, 10.466907], [8.757057, 0.657755, 7.620171], [9.415666, 0.713351, 9.406464], [7.245832, 1.753302, 8.683133], [11.759295, 0.675124, 10.477512], [2.208602, 6.607013, 7.606283], [12.11538, 1.211461, 8.679133], [11.664287, 2.597172, 10.979561], [1.859312, 6.050788, 9.401908], [10.953298, 5.314963, 10.975706], [3.056983, 2.007873, 7.071189], [2.260317, 4.697851, 7.038465], [12.551039, 4.213223, 10.438138], [1.42726, 3.064556, 7.603677], [2.055832, 3.106794, 9.397585], [11.915333, 4.176427, 8.642018], [6.447287, 10.304301, 10.464719], [4.884389, 1.814326, 7.597727], [6.766563, 10.855688, 8.66537], [6.365339, 12.216224, 11.021266], [4.540383, 1.271607, 9.394072], [1.590378, 0.503793, 11.008061], [9.68991, 11.620161, 7.084387], [8.918198, 14.325797, 7.046555], [7.197652, 13.856728, 10.465853], [8.073055, 12.699188, 7.624429], [8.71208, 12.756829, 9.415407], [6.560235, 13.807876, 8.671914], [13.766953, 7.877594, 10.52257], [4.181536, 13.81038, 7.575641], [14.119843, 8.428454, 8.733218], [13.756481, 9.796207, 11.078309], [3.847923, 13.261217, 9.371437], [12.917866, 12.46821, 11.03858], [5.024748, 9.200257, 7.066737], [4.214949, 11.891538, 7.025088], [14.561797, 11.430279, 10.47465], [3.406623, 10.263746, 7.630743], [4.069297, 10.329231, 9.417424], [13.899648, 11.361931, 8.692243], [6.22691, 10.83176, 15.878261], [8.322042, 9.615773, 14.374759], [10.338362, 10.843467, 15.973386], [12.202207, 9.645633, 14.16649], [14.320219, 10.857871, 15.641667], [4.362664, 9.705899, 14.020315], [4.292753, 7.29422, 15.587079], [6.409861, 6.033169, 14.157953], [8.257347, 7.231455, 15.97549], [10.277255, 6.025438, 14.363671], [12.378092, 7.285967, 15.81535], [2.253463, 5.987927, 14.087617], [2.360413, 3.728424, 15.87376], [4.3037, 2.371996, 14.286865], [6.312369, 3.686624, 15.812692], [8.367923, 2.452784, 14.281586], [10.319728, 3.648244, 15.984355], [12.326669, 2.42653, 14.369825], [0.302009, 0.030807, 15.961434], [6.327822, 13.275306, 14.365247], [4.345182, 0.063904, 16.000757], [10.250821, 13.203976, 14.330582], [8.35074, 0.030963, 15.827716], [14.357952, 13.328415, 14.170005]]}}, "notes_on_the_results": {"warnings": ["One barrier is too near zero for this method to settle the type of alignment.", "In this cell antimonene ripples by 0.4 Å from crest to trough, in r²SCAN+rVV10. The spacing is between the faces' mean heights, and the binding is against the sheets held in that shape."]}, "run_times": ["relaxation in r²SCAN+rVV10, in our DFT code (96 atoms): 161 s on 16 vCPUs (AMD EPYC).", "single point in r²SCAN+rVV10, in our DFT code, 2 runs (72 to 96 atoms): 37 to 45 s each on 16 vCPUs (AMD EPYC).", "single point in r²SCAN+rVV10, in our DFT code (24 atoms): 23 s on 8 vCPUs (AMD EPYC)."]}